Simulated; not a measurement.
{"formula": "Hf4GaN2", "space_group": "Cmcm", "property": "plasma frequency and Fermi velocity", "method": {"name": "r²SCAN", "program": "The DFT code and BoltzTraP2 26.3.1", "known_error": "In our tests on 28 metals, its plasma frequencies missed the measured ones by 13% in the median and were mostly too high, most of all in the magnets Fe and FeSn, at 1.7 and 2.6 times the measured."}, "notes": ["BoltzTraP2 interpolated the bands from 1222 irreducible k-points. The sums over the Fermi surface are at 300 K, without spin–orbit coupling. The plasma frequency is Drude's, unscreened. All electrons are taken to have one mean free path λ, which isn't calculated. Correlations that make electrons heavier are left out."], "structure": {"cell": {"a": 3.334, "b": 11.041, "c": 11.367}, "sites": [["Hf", "4a", 0, 0, 0], ["Hf", "4c", 0, 0.4208, 0.25], ["Hf", "8f", 0, 0.2626, 0.6069], ["Ga", "4c", 0, 0.108, 0.25], ["N", "8f", 0, 0.3668, 0.0617]], "relaxed_in": "r²SCAN", "starting_structure": "a calculated one from the Alexandria database"}, "values": {"plasma_frequency_eV": 3.5, "rms_fermi_velocity_1e5_m_per_s": 4.71, "resistivity_times_mean_free_path_1e-16_ohm_m2": 20.2, "lowest_plasma_frequency_eV": 2.52, "highest_plasma_frequency_eV": 4.9, "resistivity_times_mean_free_path_along_best_axis_1e-16_ohm_m2": 10.7, "resistivity_times_mean_free_path_along_worst_axis_1e-16_ohm_m2": 37.8}, "ground_state": {"method": "r²SCAN", "program": "dft", "energy_above_hull_meV_per_atom": 51, "magnetic_order": "none"}, "notes_on_the_results": {"notes": ["The plasma frequency is 4.90 eV along a, 2.53 along b and 2.52 along c, with a root mean square of 3.50. On their own k-mesh, these sums have 0.32 states per eV and atom at the Fermi level.", "The resistivity times λ is 10.7 × 10⁻¹⁶ Ω m² along a, 34.5 along b and 37.8 along c, with a harmonic mean of 20.2."]}, "run_times": {"this_property": ["r²SCAN single point with band energies, 7 runs (14 atoms, 240 k-points): from 13 s (bands at 90 k-points) to 71 s (bands at 1,222 k-points) on 16 vCPUs (AMD EPYC), summing to 3.9 min.", "BoltzTraP2, band interpolation and Boltzmann transport, 4 runs (14 atoms, 8 bands): from 4 s (90 irreducible k-points) to 12 s (1,222 irreducible k-points) on 4 vCPUs (AMD EPYC), summing to 25 s.", "Together these used 64 vCPU-minutes."]}}